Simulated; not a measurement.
{"formula": "C14H18Cu2N2O14", "space_group": "P-1", "property": "refractive index and optical absorption", "method": {"name": "r²SCAN+rVV10 by independent particles, moved to HSE06's gap, without excitons, local fields, phonons or spin–orbit coupling", "program": "dft", "known_error": "We have no test on magnets, and in our tests on 54 other crystals with direct gaps over 1.2 eV, it missed the refractive index measured below the gap by 3% on average."}, "notes": ["The onsets share the error of HSE06's gap. In our tests on nine magnetic oxides of copper, HSE06's gap was always wider than the measured one, by 1.4 eV on average.", "The remaining notes are on the crystal's structure and ground state.", "r²SCAN binds monovalent Cu in oxides too weakly against divalent Cu and the metal, by about 0.1 eV for each Cu atom in our test against measurement. So it makes Cu₂O unstable against CuO and Cu, though the real one is stable.", "Without a U, the gap in r²SCAN+rVV10 of a compound with moments on an open d shell can be several times too narrow.", "r²SCAN+rVV10 can choose the wrong magnetic order, or give one to a crystal that really has none."], "caution": "Some of these results are doubtful; see the notes after them.", "values": {"refractive_index_at_long_wavelengths": 1.68, "electronic_permittivity": 2.82, "refractive_index_at_589_nm": 1.71, "refractive_index_at_589_nm_by_polarisation": {"at 47° from b": 1.62, "at 45° from a": 1.71, "at 40° from c": 1.78}, "birefringence_at_long_wavelengths": 0.141, "birefringence_at_589_nm": 0.156, "abbe_number": 33, "onset_of_direct_absorption_at_1_per_μm_eV": 3.73, "onset_above_band_gap_eV": 0.01, "onset_of_direct_absorption_at_10_per_μm_eV": 4.25, "direct_absorption_at_589_nm_per_μm": 0, "efficiency_of_an_ideal_solar_cell_0.5_μm_thick_by_direct_absorption_percent": 0.2}, "structure": {"cell": {"a": 7.175, "b": 8.08, "c": 9.041, "alpha": 72.38, "beta": 78.34, "gamma": 66.54}, "sites": [["N", "2i", 0.0986, 0.0697, 0.0668], ["H", "2i", -0.005, 0.3162, 0.8967], ["H", "2i", 0.1833, 0.8143, 0.2277], ["H", "2i", 0.164, 0.4936, 0.4839], ["H", "2i", 0.173, -0.0031, 0.6091], ["H", "2i", 0.2398, 0.156, 0.4986], ["H", "2i", 0.2846, 0.3826, 0.9181], ["H", "2i", 0.4729, 0.2929, 0.0271], ["H", "2i", 0.4353, 0.0739, 0.6952], ["H", "2i", 0.4765, 0.146, 0.8247], ["Cu", "2i", 0.2159, 0.1738, 0.1781], ["C", "2i", 0.0032, 0.8248, 0.0577], ["C", "2i", 0.1021, 0.8958, 0.1253], ["C", "2i", 0.1468, 0.6521, 0.7054], ["C", "2i", 0.3113, 0.4967, 0.4916], ["C", "2i", 0.3329, 0.5757, 0.6008], ["C", "2i", 0.4497, 0.3382, 0.2726], ["C", "2i", 0.4766, 0.4206, 0.3906], ["O", "2i", 0.0311, 0.8202, 0.6582], ["O", "2i", 0.1024, 0.5458, 0.828], ["O", "2i", 0.2363, 0.0842, 0.6064], ["O", "2i", 0.2905, 0.2945, 0.3001], ["O", "2i", 0.381, 0.2631, 0.9779], ["O", "2i", 0.4227, 0.6798, 0.843], ["O", "2i", 0.4568, 0.9164, 0.2595]], "relaxed_in": "r²SCAN+rVV10", "starting_structure": "a measured one from the Crystallography Open Database"}, "ground_state": {"method": "r²SCAN+rVV10", "program": "dft", "energy_above_hull_meV_per_atom": 152, "magnetic_order": "antiferromagnetic"}, "notes_on_the_results": {"notes": ["Every transition is moved up by 2.26 eV, which makes the least direct gap 3.73 eV, as in HSE06. That is also its band gap, to within 0.02 eV.", "The transition across r²SCAN+rVV10's least direct gap, at Γ, is forbidden or nearly so: its Kane energy 2|p|²/m is under 0.01 eV. No transition at that point up to 3.0 eV higher has a mean Kane energy of 1 eV.", "Some polarisation reaches 1 per μm at 3.73 eV, but from 3.83 to 4.19 eV none does, and only at 4.24 eV do they all. The first polarisation lies at 41° from a and the last at 52° from b, 65° apart. In between, the strongest absorption falls back to 0.00 per μm, at 3.96 eV.", "Up to 11 eV, the mean ε₂, smoothed, has 7 peaks, of which the lowest in energy and the most prominent are 0.37 at 4.3 eV, 3.4 at 6.3 eV, 2.1 at 7.4 eV and 2.0 at 9.9 eV.", "The shift exceeds the gap that it corrects, so the strength of the absorption near the edge is uncertain. Where that absorption is strong, the index is uncertain too, even at long wavelengths. In a magnet one shift for all transitions is crude, and those within an ion's own shell, which colour many such crystals, are missing. Local fields would lower the index and the absorption most for light polarised perpendicular to its layers. In our tests on four layered semiconductors, that index less the one within the layers was 0.2 to 0.6 too high, so a large birefringence may be half the real one, and a small one many times too small or of the wrong sign.", "A weaker band lies below the main absorption, and the onset at 1 per μm may be either's."]}, "run_times": {"this_property": ["HSE06 single point with band energies (50 atoms, 18 k-points, bands at 7 k-points, spin-polarised): 2.9 min on 16 vCPUs (AMD EPYC).", "r²SCAN+rVV10 single point with independent-particle optics, 2 runs (50 atoms, 100 k-points, spin-polarised): 3.4 min (1 k-point for the optics, 60 empty bands) and 45 min (115 empty bands) on 16 vCPUs (AMD EPYC).", "Together these used 14 vCPU-hours."]}}